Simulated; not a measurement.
{"formula": "Sr2BiScO6", "space_group": "P2_1/c", "property": "Seebeck coefficient against doping and temperature", "of": {"carriers": "holes"}, "method": {"name": "Boltzmann equation at a constant relaxation time, on HSE06's bands with spin–orbit coupling, as our own script fitted them to its levels and r²SCAN's", "program": "The DFT code and BoltzTraP2 26.3.1", "known_error": "In our only tests with gaps over 1 eV in r²SCAN, on three oxides and TiCoSb, whose gaps reach 2.2 eV, it fell short of all 14 measured coefficients, typically by a third. Our checks add no k-points between the lines that a note describes, so a value can occasionally be off by several times what they show, above all where many bands cross near an edge, as in a supercell."}, "notes": ["Each mass is that of one parabolic band with as many holes and the same conductivity or Seebeck coefficient.", "The values without an axis are for grains of all orientations side by side. In so low a symmetry the axes are the conductivity's principal ones, which are found anew at each doping and temperature.", "While one sign of carrier conducts, the coefficient depends on how the relaxation time changes with energy, and not on its length. The second set of values has scattering in proportion to the density of states, which in doped crystals missed measurements by more, nearly always falling short, and sometimes had the wrong sign.", "Doping only moves the Fermi level in the static crystal's bands, which is crude at 10²¹ per cm³. Phonon drag and polarons are left out, and whether the crystal can be so doped or so heated isn't calculated.", "The remaining notes are on the crystal's structure and ground state.", "The gap in r²SCAN is typically 20 to 30% too narrow, by our tests."], "caution": "Some of these results are doubtful; see the notes after them.", "structure": {"cell": {"a": 5.785, "b": 5.827, "c": 10.029, "beta": 125.2}, "sites": [["Sr", "4e", 0.2574, 0.0331, 0.7502], ["Bi", "2a", 0, 0, 0], ["Sc", "2d", 0.5, 0, 0.5], ["O", "4e", 0.1755, 0.0186, 0.2499], ["O", "4e", 0.252, 0.714, 0.0393], ["O", "4e", 0.3254, 0.2139, 0.0393]], "relaxed_in": "r²SCAN", "starting_structure": "a calculated one from the Alexandria database"}, "values": {"net_doping_per_cm3": [1e+18, 1e+19, 1e+20, 1e+21], "seebeck_coefficient_microvolt_per_K": {"300 K": [776, 578, 383, 198], "600 K": [857, 658, 460, 264], "900 K": [897, 698, 500, 302]}, "seebeck_coefficient_with_scattering_by_density_of_states_microvolt_per_K": {"300 K": [600, 403, 214, 82], "600 K": [764, 566, 370, 190], "900 K": [842, 644, 446, 256]}, "seebeck_coefficient_by_axis_microvolt_per_K": {"best conducting": {"300 K": [775, 577, 381, 198], "600 K": [858, 659, 461, 265], "900 K": [897, 698, 500, 302]}, "second": {"300 K": [777, 579, 384, 199], "600 K": [856, 658, 460, 264], "900 K": [null, null, null, null]}, "third": {"300 K": [778, 580, 384, 198], "600 K": [855, 657, 459, 262], "900 K": [896, 697, 499, 301]}}, "conductivity_over_relaxation_time_1e18_per_ohm_m_s": {"300 K": [0.0098, 0.098, 0.96, 8.7], "600 K": [0.0065, 0.065, 0.64, 6.1], "900 K": [0.0051, 0.051, 0.51, 5.0]}, "conductivity_over_relaxation_time_by_axis_1e18_per_ohm_m_s": {"best conducting": {"300 K": [0.011, 0.11, 1.1, 9.8], "600 K": [0.0074, 0.074, 0.73, 7.0], "900 K": [0.0059, 0.059, 0.58, 5.7]}, "second": {"300 K": [0.0095, 0.095, 0.94, 8.5], "600 K": [0.0063, 0.063, 0.63, 6.0], "900 K": [null, null, null, null]}, "third": {"300 K": [0.0086, 0.086, 0.85, 7.7], "600 K": [0.0057, 0.057, 0.57, 5.4], "900 K": [0.0045, 0.045, 0.45, 4.4]}}, "fermi_level_below_the_valence_band_top_eV": {"300 K": [-0.15, -0.09, -0.03, 0.04], "600 K": [-0.38, -0.26, -0.14, -0.02], "900 K": [-0.64, -0.46, -0.28, -0.1]}, "conductivity_mass_in_electron_masses": {"300 K": [2.9, 2.9, 2.9, 3.2], "600 K": [4.4, 4.4, 4.4, 4.6], "900 K": [5.5, 5.5, 5.5, 5.7]}, "seebeck_mass_in_electron_masses": {"300 K": [9.0, 9.0, 9.1, 9.4], "600 K": [8.3, 8.3, 8.3, 8.2], "900 K": [7.6, 7.6, 7.6, 7.5]}, "highest_power_factor_over_relaxation_time_1e10_W_per_m_K2_s": {"300 K": 34, "600 K": 43, "900 K": 45}, "doping_at_that_power_factor_per_cm3": {"300 K": 1e+21, "600 K": 1e+21, "900 K": 1e+21}, "seebeck_coefficient_at_that_power_factor_microvolt_per_K": {"300 K": 198, "600 K": 264, "900 K": 302}, "gap_of_these_bands_eV": 3.73}, "ground_state": {"method": "r²SCAN", "program": "dft", "energy_above_hull_meV_per_atom": 0, "magnetic_order": "none"}, "notes_on_the_results": {"notes": ["The bands are r²SCAN's, corrected by a fit to HSE06's own levels at 38 k-points. Near the edges the fit misses a point that is left out of it by about 8 meV, on average.", "The bands have a gap of 3.73 eV, against a gap of 2.70 eV in r²SCAN with spin–orbit coupling.", "Within 0.3 eV of their top, the valence bands have maxima at the zone-boundary point k = (0.5, 0, 0) (one valley), at the zone-boundary point k = (0.5, 0, 0) (one valley, shared by 2 bands, 0.03 eV lower), at a point near k = (0.36, 0.3, −0.32) (4 valleys, 0.04 eV lower), at the zone-boundary point k = (0.5, 0.5, −0.5) (one valley, 0.06 eV lower) and further off at other points. Here k is in the reciprocal axes of the conventional cell. Valleys with a barrier of under 15 meV between them count as one. Where two bands cross, the interpolation can make the crossing look like a valley.", "The sums count the calculated bands' states within 1.2 eV of the band edges, with BoltzTraP2's limit on the Fermi function's argument (fd._FD_XMAX) set to 60. For the second set, our script finds the mean squared velocity at each energy in bins of 0.005 meV, on up to eight randomly shifted k-meshes.", "BoltzTraP2 interpolated the bands from 825 k-points that symmetry leaves distinct, and misses further points near the edges by about 3 meV. The crystal's lattice planes lie up to 8.2 Å apart, so each k-point near a band edge was put on a line of 12 across the zone, at right angles to those planes. As a check, the sums were repeated with lines of half as many, and with a Fourier series that is smoother from one line to the next, each time with other random shifts. That changes the given tables of Seebeck coefficients and conductivities by 5% or less, with a coefficient's size taken as at least 86 μV/K and at most 500. Any that it changes by over 5%, or doesn't give, is null, as is an axis's coefficient wherever its conductivity is. So is any mass or power factor that rests on one, or itself changes by over 10%, or whose best doping isn't settled.", "The highest power factor is sought among the dopings of 10¹⁷ to 10²¹ per cm³ that give the coefficient the carriers' own sign, and leave the Fermi level within 0.5 eV of the gap. At 300, 600 and 900 K it is still rising at one of those limits."]}, "run_times": {"this_property": ["r²SCAN+SOC single point with band energies, 8 runs (20 atoms, 36 k-points): from 16 s (bands at 8 k-points) to 46 s (bands at 71 k-points) on 16 vCPUs (AMD EPYC), summing to 4.0 min.", "Gaussian-process model of a hybrid's correction to the bands, 3 runs: 2 s each on 4 vCPUs (Intel Xeon), summing to 6 s.", "HSE06+SOC single point with band energies, 3 runs (20 atoms, 18 k-points, light settings): from 76 s (bands at 9 k-points) to 1.7 min (bands at 12 k-points) on 32 vCPUs (AMD EPYC), summing to 4.3 min.", "r²SCAN+SOC single point with band energies, 6 runs (20 atoms, 36 k-points): from 36 s to 2.4 min (both of those: bands at 88 k-points) on 16 vCPUs (Intel Xeon), summing to 10 min.", "BoltzTraP2, band interpolation and Boltzmann transport, 3 runs (20 atoms, 19 bands): from 31 s (825 irreducible k-points) to 40 s (483 irreducible k-points) on 4 vCPUs, summing to 1.8 min.", "BoltzTraP2, band interpolation and search for valleys (20 atoms, 19 bands, 301 irreducible k-points): 5 s on 4 vCPUs (AMD EPYC).", "Together these used 6.1 vCPU-hours."]}}